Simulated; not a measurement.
{"formula": "LaOF", "space_group": "R-3m", "property": "core-level binding energy in X-ray photoemission", "of": {"line": "F 1s"}, "method": {"name": "HSE06 without the valence electrons' spin–orbit coupling, with a core electron taken out of one atom in a supercell of 72 atoms, and the valence electrons relaxed (ΔSCF)", "program": "dft", "known_error": "In our tests without moments, this calculation in HSE06 missed 25 measured lines of B to Ti by 0.45 eV on average, mostly on the low side."}, "notes": ["The hole leaves the supercell charged. The DFT code adds 0.58 eV for its periodic images, with the electrons' permittivity of 3.2 to 3.5 that it gives in r²SCAN.", "Counted from the valence band's top, an energy tells as much of that top as of the atom's charge, and a spectrum that is counted from the Fermi level would lie higher.", "The energies are the calculation's own, with no measured line to set their scale. In the supercell, the DFT code's search for a lower state of the electrons was off. Satellites, vibrations and surfaces are left out.", "The remaining notes are on the crystal's structure and ground state.", "The gap in r²SCAN is typically 20 to 30% too narrow, by our tests."], "structure": {"cell": {"a": 4.049, "c": 20.224}, "sites": [["La", "6c", 0, 0, 0.2419], ["O", "6c", 0, 0, 0.1228], ["F", "6c", 0, 0, 0.3706]], "relaxed_in": "r²SCAN", "starting_structure": "a calculated one from the Materials Project"}, "values": {"binding_energy_from_the_valence_band_top_eV": 681.31, "counted_from": "the valence band's top"}, "ground_state": {"method": "r²SCAN", "program": "dft", "energy_above_hull_meV_per_atom": 0, "magnetic_order": "none"}, "notes_on_the_results": {"notes": ["The same calculation in plain r²SCAN gives 682.88 eV. Part of that difference is the core's own, and alike in all of the element's crystals."]}, "run_times": {"this_property": ["HSE06 single point (6 atoms, 96 k-points): 14 s on 16 vCPUs (AMD EPYC).", "r²SCAN DFPT permittivity and Born charges with their ground state (6 atoms, 108 k-points, further k-points of its own for the field's response): 13 s on 4 vCPUs (AMD EPYC).", "pydefect, image-charge correction: 1 s on 4 vCPUs (Intel Xeon).", "HSE06 ΔSCF core-level binding energy from a ground state and a spin-polarised core-hole run (72 atoms, 8 k-points): 51 min on 32 vCPUs (Intel Xeon).", "r²SCAN single point (6 atoms, 96 k-points): 7 s on 4 vCPUs (AMD EPYC).", "r²SCAN ΔSCF core-level binding energy from a ground state and a spin-polarised core-hole run (72 atoms, 8 k-points): 3.3 min on 16 vCPUs (AMD EPYC).", "Together these used 28 vCPU-hours."]}}